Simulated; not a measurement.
{"formula": "Ra2SrRhO6", "space_group": "Fm-3m", "property": "band gap", "method": {"name": "HSE06, without phonons or spin–orbit coupling", "program": "dft", "known_error": "In our one test on a magnet of a 4d or 5d metal HSE06's gap was about 2 eV wider than the measured one, and in 44 magnetic insulators of 3d metals it missed by 0.7 eV on average."}, "notes": ["Whether the gap is direct is judged in the zone of the magnetic cell, which is twice as large as the crystal's primitive cell and folds its bands.", "Spin–orbit coupling, which is left out, may change this gap.", "The remaining notes are on the crystal's structure and ground state.", "Nearly all the compounds of Ra from which the hull is built are copies of like elements' compounds, so a missing competing phase is likelier than usual.", "The magnetic orders were compared without spin–orbit coupling, which is strong on Rh, and can change which is lowest.", "r²SCAN can choose the wrong magnetic order, or give one to a crystal that really has none."], "caution": "Some of these results are doubtful; see the notes after them.", "structure": {"cell": {"a": 8.625}, "sites": [["Ra", "8c", 0.25, 0.25, 0.25], ["Sr", "4a", 0, 0, 0], ["Rh", "4b", 0.5, 0.5, 0.5], ["O", "24e", 0.2769, 0, 0]], "relaxed_in": "r²SCAN", "starting_structure": "a guess, made by putting other elements into another crystal's structure, with its cell estimated from like compounds, by learned potentials and a fit to DFT's volumes"}, "values": {"band_gap_eV": 1.31, "gap_type": "direct", "least_direct_gap_eV": 1.31, "band_gap_with_spin_orbit_eV": null}, "ground_state": {"method": "r²SCAN", "program": "dft", "energy_above_hull_meV_per_atom": 0, "band_gap_eV": 0.55, "band_gap_with_spin_orbit_eV": 0.56, "magnetic_order": "antiferromagnetic"}, "notes_on_the_results": {"notes": ["HSE06 can hold up moments and open a false gap in a compound of a 4d or 5d metal that is really a metal, as many ruthenates and molybdates are.", "HSE06 with spin–orbit coupling isn't set up here for magnets. The change that the coupling makes in r²SCAN would leave a gap of 1.32 eV, but what it does to this partly filled shell there needn't hold in HSE06.", "The remaining notes are on the crystal's structure and ground state.", "The crystal's relaxation began in space group P2_1/c with 20 atoms in the primitive cell, and ended within 0.03 Å of the higher symmetry of space group Fm-3m."]}, "run_times": {"this_property": ["HSE06 single point with band energies (20 atoms, 18 k-points, bands at 6 k-points, spin-polarised): 38 s on 32 vCPUs (Intel Xeon)."]}}